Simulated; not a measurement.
{"formula": "K4NaF6", "space_group": "R-3c", "property": "band gap", "method": {"name": "HSE06, without phonons or spin–orbit coupling", "program": "dft", "known_error": "In our tests HSE06 and r²SCAN disagreed on which magnets are half-metals, as on Co₂MnSi and Co₂FeSi, and we have no test of one spin's gap against measurement."}, "notes": ["HSE06 exaggerates a metal's splitting of the spins, and can make a half-metal of one that really has no such gap, or no moments.", "The calculation keeps the crystal's symmetry, so it could miss a gap that needs orbitals or charges to order, or atoms to pair.", "The remaining notes are on the crystal's structure and ground state.", "r²SCAN can give a metal moments that are too large, or that the real one lacks, and can choose the wrong order."], "caution": "The crystal's structure or ground state is in some doubt; see the notes after the results.", "structure": {"cell": {"a": 10.004, "c": 12.887}, "sites": [["K", "6a", 0, 0, 0.25], ["K", "18e", 0.3714, 0, 0.25], ["Na", "6b", 0, 0, 0], ["F", "36f", 0.0199, 0.1902, 0.3954]], "relaxed_in": "r²SCAN", "starting_structure": "a calculated one from the Alexandria database"}, "values": {"band_gap_eV": 0.0, "gap_of_one_spin_eV": 9.06, "sizes_of_the_largest_moments_within_atomic_spheres_μB": {"F": 0.17}}, "ground_state": {"method": "r²SCAN", "program": "dft", "energy_above_hull_meV_per_atom": 49, "band_gap_eV": 0.0, "magnetic_order": "ferromagnetic", "kind_of_order_is_decided_in_this_method": false}, "notes_on_the_results": {"notes": ["It is a half-metal in HSE06: the majority spin has a gap of 9.06 eV, with the Fermi level about 1.2 eV above the gap's lower edge.", "In r²SCAN it is a half-metal too.", "The remaining notes are on the crystal's structure and ground state.", "The magnetic order is undecided, since the lowest states are too close to rank with confidence.", "The ground state's Fermi level lies less than 0.1 eV below a gap of about 7.1 eV, with 2 holes between them for every 22 atoms. The crystal's carriers and moments are those of holes in its anions' p bands. A functional without exact exchange spreads such holes too far, and so can a hybrid on the same symmetric structure. A real crystal would probably trap them, on single anions or in bonds between two, and not be a magnetic metal."]}, "run_times": {"this_property": ["HSE06 single point with band energies (22 atoms, 54 k-points, bands at 5 k-points, spin-polarised): 2.0 min on 16 vCPUs (Intel Xeon)."]}}